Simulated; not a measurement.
{"formula": "Sc2FeSi2", "space_group": "C2/m", "property": "vacancy", "of": {"defect": "Sc vacancy", "site": ["Sc", "4i", 0.1859, 0, 0.1066], "charge": 0}, "method": {"name": "r²SCAN supercell, relaxed in a fixed cell", "program": "dft", "known_error": "In 25 pure metals the vacancy's energy was 0.3 eV from the measured one on average and up to 1.1 eV off; no alloy or metallic compound was checked, and of magnetic compounds only two oxides, whose O vacancies were 0.3 and 0.9 eV too high."}, "notes": ["It is in an antiferromagnetic supercell of 60 atoms that repeats every 10.3 Å.", "In the compound the chemical potential of Sc is at most its element's, and wherever it is lower, the vacancy costs less by as much.", "An element's sites are numbered in the order in which the structure lists them.", "The remaining notes are on the crystal's structure and ground state.", "r²SCAN can give a metal moments that are too large, or that the real one lacks, and can choose the wrong order."], "caution": "The crystal's structure or ground state is in some doubt; see the notes after the results.", "structure": {"cell": {"a": 9.896, "b": 3.986, "c": 9.471, "beta": 118.22}, "sites": [["Sc", "4i", 0.0028, 0, 0.3282], ["Sc", "4i", 0.1859, 0, 0.1066], ["Fe", "4i", 0.2741, 0, 0.633], ["Si", "4i", 0.3556, 0, 0.4347], ["Si", "4i", 0.4893, 0, 0.1219]], "relaxed_in": "r²SCAN", "starting_structure": "a calculated one from the Materials Project"}, "values": {"formation_energy_with_its_atom_put_in_its_element_eV": 3.39, "the_same_with_no_atom_moved_eV": 3.5, "element_as": "hcp Sc (space group P6_3/mmc, ferromagnetic in r²SCAN, unlike the real metal; the moments lower that metal by about 40 meV per Sc atom)", "change_of_net_moment_muB": 0.1}, "ground_state": {"method": "r²SCAN", "program": "dft", "energy_above_hull_meV_per_atom": 0, "magnetic_order": "antiferromagnetic"}, "notes_on_the_results": {"notes": ["Of the sites that DFT relaxed, the cheapest is Sc2.", "Relaxing moves the nearest atoms: 6 Si by between 0.09 Å inwards and 0.11 Å outwards; 2 Fe by 0.04 Å outwards; 1 Sc by 0.07 Å inwards.", "A learned potential (PET-OMat) gave DFT its first guesses, and found no other low minimum by pushing the atoms around this vacancy. Also relaxed: Sc1, 0.30 eV higher (its largest move is Fe's 0.09 Å). That comparison is only on the relaxation's coarser k-points.", "The remaining notes are on the crystal's structure and ground state.", "In its magnetic order, a distortion shifts atoms by up to 0.03 Å, which is averaged out in the structure that is given."]}, "run_times": {"this_property": ["The learned potential PET-OMat, relaxations of a supercell with a vacancy (59 atoms, 2 defect positions): 33 s on 16 vCPUs (AMD EPYC).", "r²SCAN relaxation in a fixed cell, 3 runs (3×3×3 k-mesh, spin-polarised): from 2.7 min (60 atoms, 4 steps) to 3.2 min (59 atoms, 5 steps) on 16 vCPUs (AMD EPYC), summing to 8.7 min.", "r²SCAN single point, 5 runs (spin-polarised): from 16 s (20 atoms, 81 k-points) to 11 min (59 atoms, 180 k-points) on 16 vCPUs (AMD EPYC), summing to 19 min.", "Together these used 7.6 vCPU-hours.", "Its runs, timed or not, include those on the perfect crystal, but not any shared ones behind its element's energy."]}}